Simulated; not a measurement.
{"formula": "BaNp2F8", "space_group": "C2/m", "property": "refractive index and optical absorption", "method": {"name": "r²SCAN by independent particles, moved to HSE06's gap, without excitons, local fields, phonons or spin–orbit coupling", "program": "dft", "known_error": "We have no test on magnets, and in our tests on 54 other crystals with direct gaps over 1.2 eV, it missed the refractive index measured below the gap by 3% on average."}, "notes": ["In a magnet one shift for all transitions is crude, and those within an ion's own shell, which colour many such crystals, are missing. With Np, spin–orbit coupling could lower the edge by anything from almost nothing to about 1.2 eV, and no value from this spectrum is corrected for that. If p, d or f levels of Np form a band edge, spin–orbit coupling mixes them, which can brighten a weak or forbidden transition, though not one that parity forbids, and can shrink the spread between polarisations. r²SCAN misplaces the f levels of Np, so the transitions from or to them are unreliable.", "Spin–orbit coupling, which is left out, splits a partly filled f shell, and may change the gap and this spectrum markedly.", "The onsets share the error of HSE06's gap. We have no test on such magnets, and in our tests on four magnetic dioxides of actinides HSE06 missed the measured gap by 0.3 eV on average.", "The remaining notes are on the crystal's structure and ground state.", "A partly filled 5f shell has several states in r²SCAN, and a calculation can end in one that is up to 0.1 eV per atom above the lowest, with another gap and another ranking of the magnetic orders.", "The ground state's moments on neptunium are the spins alone, without the orbital moments that spin–orbit coupling brings. The real moments on neptunium, and their order, may be quite different, or they may vanish.", "r²SCAN puts the filled 5f levels of neptunium too high and the empty ones too low, so the real gap may be much wider than r²SCAN's, as it was by 1.5 to 2 eV in our tests of three dioxides.", "With spin–orbit coupling a gap in r²SCAN is usually too narrow, so it needn't be nearer the real one than the gap without.", "r²SCAN can choose the wrong magnetic order, or give one to a crystal that really has none."], "values": {"refractive_index_at_long_wavelengths": 1.62, "electronic_permittivity": 2.61, "refractive_index_at_589_nm": 1.63, "refractive_index_at_589_nm_by_polarisation": {"at 30° from c": 1.6, "at 18° from a": 1.64, "along b": 1.65}, "birefringence_at_long_wavelengths": 0.043, "birefringence_at_589_nm": 0.049, "abbe_number": 54, "onset_of_direct_absorption_at_1_per_μm_eV": 3.92, "onset_above_band_gap_eV": 0.09, "onset_of_direct_absorption_at_10_per_μm_eV": 5.45, "direct_absorption_at_589_nm_per_μm": 0, "efficiency_of_an_ideal_solar_cell_0.5_μm_thick_by_direct_absorption_percent": 0.1}, "structure": {"cell": {"a": 7.285, "b": 10.971, "c": 4.408, "beta": 101.57}, "sites": [["Ba", "2a", 0, 0, 0], ["Np", "4h", 0, 0.3236, 0.5], ["F", "4g", 0, 0.2449, 0], ["F", "4i", 0.3764, 0, 0.2078], ["F", "8j", 0.187, 0.1373, 0.5722]], "relaxed_in": "r²SCAN", "starting_structure": "a calculated one from the Alexandria database"}, "ground_state": {"method": "r²SCAN", "program": "dft", "energy_above_hull_meV_per_atom": 31, "magnetic_order": "antiferromagnetic"}, "notes_on_the_results": {"notes": ["Every transition is moved up by 1.79 eV, which makes the least direct gap 3.85 eV, as in HSE06. The band gap in HSE06 is 3.83 eV, and without phonons nothing is absorbed between the two.", "The transition across r²SCAN's least direct gap is forbidden or nearly so: its Kane energy 2|p|²/m is under 0.01 eV. No transition at that point up to 3.0 eV higher has a mean Kane energy of 1 eV.", "Some polarisation reaches 1 per μm at 3.91 eV, and at 4.08 eV all of them do, a spread of 0.16 eV. The first polarisation lies at 16° from c and the last perpendicular to the ab plane, 29° apart. In between, the strongest absorption falls back to 1.1 per μm, at 4.03 eV.", "Up to 11 eV, the mean ε₂, smoothed by 0.1 eV, has peaks of 0.17 at 4.1 eV, 0.71 at 5.5 eV, 0.46 at 6.6 eV and 0.59 at 8.4 eV."]}, "run_times": {"this_property": ["HSE06 single point with band energies, 2 runs (22 atoms, 24 k-points, bands at 3 k-points, spin-polarised): 8.3 to 8.5 min each on 16 vCPUs (Intel Xeon).", "PBEsol+U single point, 2 runs (22 atoms, 8 k-points, spin-polarised): 26 to 62 s each on 4 vCPUs (Intel Xeon).", "PBEsol+U search for the lowest filling of the orbitals (22 atoms, 8 k-points, spin-polarised, light settings): 3.0 min on 4 vCPUs (Intel Xeon).", "r²SCAN single point with independent-particle optics, 2 runs (22 atoms, 120 k-points, spin-polarised): 2.2 min (1 k-point for the optics, 91 empty bands) and 27 min (130 empty bands, k·p interpolation between the k-points) on 16 vCPUs (Intel Xeon).", "Together these used 13 vCPU-hours."]}}